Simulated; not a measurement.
{"formula": "Mg3TiCo2", "space_group": "Fd-3m", "property": "magnetic ground state among collinear orders", "method": {"name": "r²SCAN", "program": "dft", "known_error": "On metals of V to Ni other than oxides and halides in our tests, it told rightly whether a magnet has a net moment or is an antiferromagnet in 82 of 96, made strong magnets' net moments 14% too large on average, and gave moments to 13 of 22 that have no magnetic order. Its competing phases and elements may have used any of our builds. Put on one zero, their energies agreed within 0.13 meV per atom in nine of ten, but about one magnetic run in fifty ended in another state."}, "notes": ["The moments are spins alone, and a site's is that within a sphere whose radius is about 0.4 of its atom's shortest bond.", "r²SCAN puts the magnetic metals Cr, Fe and Co too low in energy beside many of their compounds, so one that has been made can seem unstable, most of all where that element is among its competing phases.", "Plain r²SCAN's moments in the antiferromagnetic metals that we tested were about right where the measured ones are large, but 1 to 2 μB too high where those are about 2 μB or less. Plain r²SCAN also gives moments, small or large, to many metals that have no magnetic order."], "caution": "Some of these results are doubtful; see the notes after them.", "structure": {"origin_choice": 2, "cell": {"a": 11.577}, "sites": [["Mg", "48f", 0.4301, 0.125, 0.125], ["Ti", "16c", 0, 0, 0], ["Co", "32e", 0.2061, 0.2061, 0.2061]], "relaxed_in": "r²SCAN", "starting_structure": "a guess, made by putting other elements into another crystal's structure, and relaxing or resizing it with learned potentials"}, "values": {"magnetic_order": "antiferromagnetic", "kind_of_order_is_decided_in_this_method": true, "net_moment_μB_per_formula_unit": 0.0, "site_moments_μB": {"Mg": [0.03, -0.03], "Co": [1.18, -1.18]}, "list_of_orders": [{"order": "the ground state's order (spins opposed in none of the Co–Co pairs at 2.59 Å and all at 4.24 Å)", "energy_meV_per_magnetic_atom": -54}, {"order": "parallel spins (0.5 μB on Ti)", "energy_meV_per_magnetic_atom": 0}, {"order": "spins opposed in 7/8 of the Co–Ti pairs at 2.48 Å, 1/4 of the Co–Co pairs at 2.59 Å and 1/4 at 4.24 Å (0.4 μB on Ti)", "energy_meV_per_magnetic_atom": 4.3}]}, "ground_state": {"method": "r²SCAN", "program": "dft", "energy_above_hull_meV_per_atom": 93}, "notes_on_the_results": {"notes": ["By their coarse meshes of k-points, the list's energies can be several meV off.", "Spins are parallel out to 2.65 Å, and opposed in all of the Co–Co pairs at 4.22 Å and in all at 4.98 Å. The spins form (100) layers 1.0 to 1.9 Å apart, two up and two down.", "This is the lowest state found from 29 collinear starts. The list's distances and energies, per Co, are from rougher runs with fewer k-points, on the structure relaxed from parallel spins. With the two compared states relaxed and with the full k-points, this state lies 63 meV per Co below parallel spins. The list leaves out further states, from +22 up."]}}